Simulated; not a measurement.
{"formula": "Ba2NiOsO6", "space_group": "Fm-3m", "property": "magnetocrystalline anisotropy and orbital moments", "method": {"name": "r²SCAN with spin–orbit coupling, by second variation with a local stand-in for r²SCAN's exchange–correlation kernel in the spins' response", "program": "dft", "known_error": "On 20 ferromagnetic metals in our tests, given their measured structures and orders, it had the measured easy direction for 15 and the anisotropy constant within a factor of two for 10, but another order can reverse its sign."}, "notes": ["The finest k-mesh has 343 points, with 81 empty bands and a smearing of 0.1 eV.", "By its cubic symmetry the crystal has no anisotropy of second order.", "The remaining notes are on the crystal's structure and ground state.", "The magnetic orders were compared without spin–orbit coupling, which is strong on Os, and can change which is lowest.", "r²SCAN+U can choose the wrong magnetic order, or give one to a crystal that really has none."], "caution": "The crystal's structure or ground state is in some doubt; see the notes after the results.", "structure": {"cell": {"a": 8.053}, "sites": [["Ba", "8c", 0.25, 0.25, 0.25], ["Ni", "4a", 0, 0, 0], ["Os", "4b", 0.5, 0.5, 0.5], ["O", "24e", 0.2601, 0, 0]], "relaxed_in": "r²SCAN+U (U = 2.4 eV on Ni)", "starting_structure": "a calculated one from the Open Quantum Materials Database"}, "values": {"anisotropy_constant_MJ_per_m3": null}, "ground_state": {"method": "r²SCAN+U", "program": "dft", "energy_above_hull_meV_per_atom": 0, "magnetic_order": "ferromagnetic"}, "notes_on_the_results": {"notes": ["None of the figures below is given as a value, since it is an oxide or a halide that comes out as a metal, which is often false and then spoils the anisotropy.", "Spin–orbit coupling is added to the collinear state by second variation. In r²SCAN the spin moments within atomic spheres are Ni 1.72, Os 0.91, O 0.12 μB. This calculation leaves out the U, so its moments and gap differ from the ground state's. The net spin moment gives μ₀M = 0.36 T.", "Orbital moments within atomic spheres, in second variation, with the spins along a, and positive where parallel to the atom's spin: Ni 0.084; Os −0.282; O −0.010 μB.", "The remaining notes are on the crystal's structure and ground state.", "The Os ions lie on a symmetry axis and, by a rough count from the net moment, may have their d level partly filled. Uniform strains that split it led to no clearly lower state, but no run started from a Jahn–Teller distortion that alternates from ion to ion. So r²SCAN+U could have missed a gap that needs such a distortion, or an order of the orbitals or charges.", "The crystal comes out as a metal with its U, which suits insulators: a U favours moments, and an order of charges or orbitals that would open a gap can be missed."]}, "run_times": {"this_property": ["r²SCAN single point with force-theorem magnetic anisotropy (10 atoms, 7×7×7 k-mesh, spin-polarised): 33 s on 4 vCPUs (AMD EPYC)."]}}